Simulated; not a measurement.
{"formula": "MgV2O6", "space_group": "Pbcn", "property": "orbital make-up of the electronic states", "method": {"name": "r²SCAN, with Löwdin's projections of the states", "program": "our DFT code", "known_error": "In our tests on 61 crystals, our DFT code and VASP agreed within 0.05 eV on a centre and 1 point on a share nine times in ten, but another choice of orbitals often changes a share by 10 to 60% of itself, and typically moves a centre by 0.1 eV, or by 0.3 for an early metal's d and 0.7 for a metal's p."}, "notes": ["Our DFT code projects the states on free atoms' orbitals, made orthogonal by Löwdin's method, and our own script averages over energy, so counts and shares are approximate.", "A shell's centre is the mean energy of the middle 80% of its filled states, over all its element's atoms, and its marks are the means around their 10% and 90% points. Its count includes its share of the bonds, so a formally empty shell has one too.", "What a shell has below the lowest energy that is counted, as in the 2s bands of N, O and F, is left out, so its count can be short.", "Energies are from the valence-band top, and states are counted down to −12 eV. A shell may have gaps between its marks, so its centre is a mean and needn't be a level. Weight in a distant band can pull a mark far out, and the centre too.", "The shares of the highest filled and the lowest empty state are means over any states that are degenerate with them. Those within 0.3 eV can differ, since a flatter band nearby can outweigh that state.", "The rest of the states lies in shells that aren't named, such as most elements' outer s, or in no orbital, as between the atoms. Most metals' empty p shells aren't projected on, so their neighbours' counts and shares take in part of that weight.", "The remaining notes are on the crystal's structure and ground state.", "A real form can lie above another if it is made at high pressure or temperature. DFT can also misrank two forms, as r²SCAN puts rutile above anatase, and hcp Co above bcc.", "In our tests on thirteen oxides of pentavalent V, the gap in r²SCAN was from 13% narrower than the measured one to 30% wider, and more often wider."], "caution": "The crystal's structure or ground state is in some doubt; see the notes after the results.", "values": {"filled_shells": {"V 3d": {"electrons_per_atom": 2.8, "centre_eV": -3.47, "lower_mark_eV": -5.0, "upper_mark_eV": -1.4}, "O 2p": {"electrons_per_atom": 4.9, "centre_eV": -2.53, "lower_mark_eV": -4.7, "upper_mark_eV": -0.6}}, "shares_within_0.3_eV_of_the_valence_band_top_percent": {"O 2p": 95, "V 3d": 4, "the rest": 1}, "shares_within_0.3_eV_of_the_conduction_band_bottom_percent": {"V 3d": 78, "O 2p": 19, "the rest": 3}, "shares_of_the_highest_filled_state_percent": {"O 2p": 97, "V 3d": 2, "the rest": 1}, "shares_of_the_lowest_empty_state_percent": {"V 3d": 81, "O 2p": 16, "the rest": 3}}, "structure": {"cell": {"a": 13.549, "b": 5.571, "c": 4.799}, "sites": [["Mg", "4c", 0, 0.1828, 0.25], ["V", "8d", 0.1624, 0.3154, 0.7452], ["O", "8d", 0.0837, 0.1219, 0.6021], ["O", "8d", 0.0987, 0.401, 0.0476], ["O", "8d", 0.2464, 0.3618, 0.4021]], "relaxed_in": "r²SCAN", "starting_structure": "a calculated one from the Materials Project"}, "ground_state": {"method": "r²SCAN", "program": "our DFT code", "energy_above_hull_meV_per_atom": 21, "magnetic_order": "none"}, "notes_on_the_results": {"notes": ["The remaining notes are on the crystal's structure and ground state.", "The crystal lies 21 meV per atom above another structure of this formula, one built by analogy with a form of NiV₂O₆, in space group C2/c."]}, "run_times": {"this_property": ["Our DFT code, r²SCAN single point with density of states (36 atoms, 90 k-points, 480-point k-mesh for the density of states): 34 s on 16 vCPUs (AMD EPYC)."]}}